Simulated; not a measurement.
{"formula": "MgIn2GaSn2", "space_group": "Ibam", "property": "Bader charges", "method": {"name": "r²SCAN, with Bader's analysis of the density", "program": "our DFT code", "known_error": "In our tests on over 100 crystals, our DFT code's and VASP's mean charges of an element differed by 0.01 e in the median, and by about 0.3 e at most, in perchlorates, where our DFT code's match a calculation with all the electrons."}, "notes": ["A Bader charge is not an oxidation state: in a salt it's usually smaller, and in an alloy it also counts how the atoms share the space.", "Our own script averages the atoms' charges, and gives any maximum of the density on a bond between two like atoms of a non-metal or metalloid to those atoms.", "Electrons between the atoms, as in an electride, count as an atom's unless the density has a maximum there.", "The values leave out spin–orbit coupling.", "The remaining notes are on the crystal's structure and ground state.", "r²SCAN puts grey tin, the reference for Sn, about 0.1 eV per atom too far below white tin, the metal (against the real difference in Mehl et al., arXiv:2010.07168). So a metal's formation energy can be about 0.1 eV too high for each Sn atom, as our fit to measured intermetallics also finds, with a wide scatter. That changes its energy above the hull only where elemental Sn is a competing phase."], "values": {"mean_charges_e": {"Mg": 1.51, "In": 0.08, "Ga": -0.11, "Sn": -0.78}, "mean_basin_volumes_Å3": {"Mg": 7.4, "In": 28.4, "Ga": 20.6, "Sn": 33.6}}, "structure": {"cell": {"a": 6.391, "b": 14.441, "c": 6.588}, "sites": [["Mg", "4a", 0, 0, 0.25], ["In", "8j", 0.237, 0.1653, 0], ["Ga", "4b", 0.5, 0, 0.25], ["Sn", "8j", 0.2306, 0.3718, 0]], "relaxed_in": "r²SCAN", "starting_structure": "a calculated one from the Alexandria database"}, "ground_state": {"method": "r²SCAN", "program": "our DFT code", "energy_above_hull_meV_per_atom": 81, "magnetic_order": "none"}, "run_times": {"this_property": ["Our DFT code, r²SCAN single point with Bader charges (12 atoms, 288 k-points): 22 s on 16 vCPUs (Intel Xeon)."]}}